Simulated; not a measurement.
{"material": "In₀.₁₈₇₅Al₀.₈₁₂₅N/Al₀.₅₆₂₅Ga₀.₄₃₇₅N on GaN(0001)", "family": "junctions of wurtzite nitrides and oxides", "design": {"substrate": "GaN", "face": "0001", "first": "In0.1875Al0.8125N", "second": "Al0.5625Ga0.4375N"}, "junction": "In₀.₁₈₇₅Al₀.₈₁₂₅N/Al₀.₅₆₂₅Ga₀.₄₃₇₅N on GaN(0001)", "substrate": "GaN", "face": "0001", "method": "VASP 6.6.1, with our DFT code for larger cells. Each layer is strained to the substrate's lattice and relaxed in r²SCAN+rVV10. Its band edges are HSE06's, plus the shift that spin–orbit coupling gives the valence edge in r²SCAN. A superlattice of the two, relaxed in r²SCAN, lines them up. An alloy's conduction edge is the centre of its lowest unfolded valley. For the first layer, our DFT code then relaxed the small cell and several random ones of 256 atoms in r²SCAN+rVV10, under the same strain, and calculated their levels in HSE06. The random cells' mean edges take the place of the small cell's. They are lined up with that cell by the mean potential at their atoms. The two programs' energies are matched at the small cell's highest filled and lowest empty levels, and our DFT code's unfolded weights are scaled to match VASP's in the small cell. The superlattice, the spin–orbit shift and the structures that are shown are the small cell's.", "check_against_measurements": {"summary": "Against ten measured wurtzite junctions, all with GaN or ZnO as one side, changes in the barrier for holes were worse than predicting none. That comes from ScAlN on GaN, which missed a second-hand value (Jin et al., 2020, as quoted by Lonergan et al., 2026) by 0.79 eV. Our DFT code gives the same barrier within 0.01, and the cause is unchecked. Scandium was left out of these rules after that was seen. The other nine missed by 0.07 on average, where their measured barriers average only 0.11 and none is over 0.25, so they miss the bar too. Of four barriers for electrons, two came out at about half the measured value, and one at over twice it. Larger barriers are unchecked, and the gaps weren't scored.", "properties": {"barrier for electrons": {"bar": "missed, with only four measured junctions against the six needed, which were 0.18 eV off on barriers that average 0.33", "least_change_taken_as_resolved": "0.35 eV"}, "barrier for holes": {"bar": "missed, with an error in a change of 0.25 eV, or 0.09 without one junction with scandium, where predicting no change has 0.17 and the bar is half of that", "least_change_taken_as_resolved": "0.35 eV"}}, "failed": {"barrier for holes, counting one junction with scandium, which was then left out of the family": "an error in a change of 0.25 eV, against a bar of 0.09 and 0.17 for predicting no change"}}, "limits": "The atoms are at rest and the interfaces abrupt. Each layer is taken as coherent and uniform, whether or not it could be grown so. This method's gaps are mostly too small, by up to about 0.3 eV in cubic III–V compounds, 0.5 in cubic II–VI ones and 0.9 in ZnO, so it can close a narrow gap that is really open. On this polar face the layers' polarisation gives them fields. The barriers are the steps at the interfaces, without those. In the first layer, the small cell lines indium up in a chain, which tends to lift and split its top valence levels. That is why the edges are from larger cells. The splitting and the structures that are shown, the superlattice's too, have the chain, and aren't the random alloy's. The random cells' standard errors are only from the scatter between them, and their edges aren't known to have converged with their size. In the first layer, the highest level of some random cells is a tail state with little of Γ's weight, and their band itself lies lower. The alloy of the second layer has only its small cell. An alloy's small cell can split its top valence bands without any strain, which lifts its valence edge. The small cell also mixes the valleys, so the conduction edge can lie 0.3 eV or more above the cell's lowest level, and is then uncertain by about 0.1. The line-up is the mean over two cuts of the alloy's cell, of which the first is shown. The check against measurements was made without the larger cells, so it doesn't test that step.", "definition": "A barrier is the step in energy that a carrier meets in passing from the first layer into the second, as the mean of the superlattice's two interfaces. For electrons it is the second layer's conduction edge less the first's, and for holes the first layer's valence edge less the second's.", "barriers_eV": {"HSE06": {"electrons": 0.378, "holes": -0.066}, "HSE06 with spin–orbit coupling": {"electrons": 0.378, "holes": -0.069}}, "alignment_as_calculated": "of type II, with electrons in the first layer and holes in the second, whose edges lie 3.84 eV apart, though its smaller barrier is near enough to zero for the method's error to change the type", "fields_along_0001_in_the_superlattices_layers_MV_per_cm": [-0.5, 1.0], "first_layer": {"material": "In0.1875Al0.8125N", "cell": "one special quasirandom structure of 32 atoms, and 12 random cells of 256 for its edges", "unstrained_a_by_Vegards_law_A": 3.184, "mean_strain_in_plane_percent": -0.06, "strain_along_growth_axis_percent": 0.4, "mean_tensile_stress_in_plane_GPa": 0.3, "mean_bond_lengths_A": {"Al–N": 1.908, "In–N": 2.101}, "band_gap_eV": {"HSE06": 3.904, "HSE06 with spin–orbit coupling": 3.908}, "standard_errors_of_the_random_cells_mean_eV": {"valence_edge": 0.02, "conduction_edge": 0.005, "gap": 0.024}, "small_cells_HSE06_valleys_above_its_own_conduction_edge_eV": {"Γ": [0.0], "U": [1.66, 1.71, 1.66], "K": [2.11], "M": [2.46, 2.54, 2.46]}, "small_cells_r2SCAN_splitting_of_top_two_valence_bands_by_strain_and_its_low_symmetry_eV": 0.318, "small_cells_own_highest_level_above_the_valence_edge_eV": 0.244, "structure_before_relaxing": {"cell_A": [[6.364, 0.0, 0.0], [-3.182, 5.511, 0.0], [0.0, 0.0, 10.224]], "symbols": ["In", "N", "Al", "N", "Al", "N", "Al", "N", "Al", "N", "Al", "N", "Al", "N", "Al", "N", "In", "N", "Al", "N", "Al", "N", "Al", "N", "Al", "N", "In", "N", "Al", "N", "Al", "N"], "positions_A": [[0.0, 1.837, 1.278], [0.0, 1.837, 3.195], [1.591, 0.919, 3.834], [1.591, 0.919, 0.639], [0.0, 1.837, 6.39], [0.0, 1.837, 8.307], [1.591, 0.919, 8.946], [1.591, 0.919, 5.751], [-1.591, 4.593, 1.278], [-1.591, 4.593, 3.195], [0.0, 3.674, 3.834], [0.0, 3.674, 0.639], [-1.591, 4.593, 6.39], [-1.591, 4.593, 8.307], [0.0, 3.674, 8.946], [0.0, 3.674, 5.751], [3.182, 1.837, 1.278], [3.182, 1.837, 3.195], [4.773, 0.919, 3.834], [4.773, 0.919, 0.639], [3.182, 1.837, 6.39], [3.182, 1.837, 8.307], [4.773, 0.919, 8.946], [4.773, 0.919, 5.751], [1.591, 4.593, 1.278], [1.591, 4.593, 3.195], [3.182, 3.674, 3.834], [3.182, 3.674, 0.639], [1.591, 4.593, 6.39], [1.591, 4.593, 8.307], [3.182, 3.674, 8.946], [3.182, 3.674, 5.751]]}, "structure_after_relaxing": {"cell_A": [[6.364, 0.0, 0.0], [-3.182, 5.511, 0.0], [0.0, 0.0, 10.261]], "symbols": ["In", "N", "Al", "N", "Al", "N", "Al", "N", "Al", "N", "Al", "N", "Al", "N", "Al", "N", "In", "N", "Al", "N", "Al", "N", "Al", "N", "Al", "N", "In", "N", "Al", "N", "Al", "N"], "positions_A": [[-0.0, 1.834, 1.306], [-0.0, 1.836, 3.461], [1.603, 0.891, 3.937], [1.574, 0.777, 0.466], [-0.0, 1.843, 6.389], [-0.0, 1.852, 8.305], [1.583, 0.904, 8.876], [1.594, 0.895, 5.847], [-1.572, 4.61, 1.198], [-1.461, 4.681, 3.131], [0.0, 3.717, 3.866], [0.0, 3.8, 0.558], [-1.576, 4.587, 6.458], [-1.58, 4.581, 8.331], [0.0, 3.685, 8.922], [-0.0, 3.694, 5.791], [3.182, 1.816, 1.251], [3.182, 1.692, 3.383], [4.761, 0.891, 3.937], [4.79, 0.777, 0.466], [3.182, 1.82, 6.452], [3.182, 1.837, 8.354], [4.781, 0.904, 8.876], [4.77, 0.895, 5.847], [1.572, 4.61, 1.198], [1.461, 4.681, 3.131], [3.182, 3.719, 3.877], [3.182, 3.816, 0.589], [1.576, 4.587, 6.458], [1.58, 4.581, 8.331], [3.182, 3.694, 8.915], [3.182, 3.674, 6.004]]}}, "second_layer": {"material": "Al0.5625Ga0.4375N", "cell": "one special quasirandom structure of 32 atoms", "unstrained_a_by_Vegards_law_A": 3.137, "mean_strain_in_plane_percent": 1.43, "strain_along_growth_axis_percent": -0.57, "mean_tensile_stress_in_plane_GPa": 6.7, "mean_bond_lengths_A": {"Al–N": 1.907, "Ga–N": 1.958}, "band_gap_eV": {"HSE06": 4.216, "HSE06 with spin–orbit coupling": 4.217}, "HSE06_valleys_above_conduction_edge_eV": {"Γ": [0.0], "U": [1.55, 1.55, 1.56], "K": [2.13], "M": [2.16, 2.17, 2.17]}, "r2SCAN_splitting_of_top_two_valence_bands_by_strain_and_the_cells_low_symmetry_eV": 0.149, "structure_before_relaxing": {"cell_A": [[6.364, 0.0, 0.0], [-3.182, 5.511, 0.0], [0.0, 0.0, 10.038]], "symbols": ["Al", "N", "Al", "N", "Ga", "N", "Al", "N", "Ga", "N", "Al", "N", "Al", "N", "Ga", "N", "Al", "N", "Ga", "N", "Al", "N", "Ga", "N", "Ga", "N", "Al", "N", "Al", "N", "Ga", "N"], "positions_A": [[0.0, 1.837, 1.255], [0.0, 1.837, 3.137], [1.591, 0.919, 3.764], [1.591, 0.919, 0.627], [0.0, 1.837, 6.274], [0.0, 1.837, 8.156], [1.591, 0.919, 8.783], [1.591, 0.919, 5.646], [-1.591, 4.593, 1.255], [-1.591, 4.593, 3.137], [0.0, 3.674, 3.764], [0.0, 3.674, 0.627], [-1.591, 4.593, 6.274], [-1.591, 4.593, 8.156], [0.0, 3.674, 8.783], [0.0, 3.674, 5.646], [3.182, 1.837, 1.255], [3.182, 1.837, 3.137], [4.773, 0.919, 3.764], [4.773, 0.919, 0.627], [3.182, 1.837, 6.274], [3.182, 1.837, 8.156], [4.773, 0.919, 8.783], [4.773, 0.919, 5.646], [1.591, 4.593, 1.255], [1.591, 4.593, 3.137], [3.182, 3.674, 3.764], [3.182, 3.674, 0.627], [1.591, 4.593, 6.274], [1.591, 4.593, 8.156], [3.182, 3.674, 8.783], [3.182, 3.674, 5.646]]}, "structure_after_relaxing": {"cell_A": [[6.364, 0.0, 0.0], [-3.182, 5.511, 0.0], [0.0, 0.0, 10.066]], "symbols": ["Al", "N", "Al", "N", "Ga", "N", "Al", "N", "Ga", "N", "Al", "N", "Al", "N", "Ga", "N", "Al", "N", "Ga", "N", "Al", "N", "Ga", "N", "Ga", "N", "Al", "N", "Al", "N", "Ga", "N"], "positions_A": [[0.008, 1.834, 1.248], [0.039, 1.856, 3.154], [1.594, 0.922, 3.758], [1.594, 0.955, 0.634], [0.009, 1.836, 6.264], [0.036, 1.815, 8.214], [1.596, 0.917, 8.791], [1.628, 0.901, 5.65], [-1.592, 4.598, 1.264], [-1.593, 4.593, 3.229], [-0.002, 3.669, 3.766], [-0.003, 3.639, 0.668], [-1.591, 4.597, 6.245], [-1.592, 4.638, 8.152], [-0.004, 3.68, 8.779], [-0.002, 3.709, 5.663], [3.175, 1.836, 1.251], [3.143, 1.86, 3.15], [4.77, 0.926, 3.756], [4.771, 0.957, 0.694], [3.175, 1.838, 6.261], [3.143, 1.815, 8.158], [4.765, 0.919, 8.789], [4.739, 0.904, 5.709], [1.593, 4.589, 1.264], [1.594, 4.55, 3.217], [3.184, 3.667, 3.775], [3.185, 3.636, 0.659], [1.592, 4.587, 6.244], [1.59, 4.594, 8.14], [3.184, 3.674, 8.77], [3.185, 3.669, 5.682]]}}, "superlattice_before_relaxing": {"cell_A": [[6.364, 0.0, 0.0], [-3.182, 5.511, 0.0], [0.0, 0.0, 30.491]], "symbols": ["In", "N", "Al", "N", "Al", "N", "Al", "N", "Al", "N", "Al", "N", "Al", "N", "Al", "N", "In", "N", "Al", "N", "Al", "N", "Al", "N", "Al", "N", "In", "N", "Al", "N", "Al", "N", "In", "N", "Al", "N", "Al", "N", "Al", "N", "In", "N", "Al", "N", "Al", "N", "In", "N", "Al", "N", "Al", "N", "Ga", "N", "Al", "N", "Ga", "N", "Al", "N", "Al", "N", "Ga", "N", "Al", "N", "Ga", "N", "Al", "N", "Ga", "N", "Ga", "N", "Al", "N", "Al", "N", "Ga", "N", "Al", "N", "Al", "N", "Ga", "N", "Al", "N", "Al", "N", "Ga", "N", "Ga", "N", "Al", "N"], "positions_A": [[-0.0, 1.834, 1.306], [-0.0, 1.836, 3.461], [1.603, 0.891, 3.937], [1.574, 0.777, 0.466], [0.0, 1.843, 6.389], [-0.0, 1.852, 8.305], [1.583, 0.904, 8.876], [1.594, 0.895, 5.847], [-1.572, 4.61, 1.198], [-1.461, 4.681, 3.131], [-0.0, 3.717, 3.866], [0.0, 3.8, 0.558], [-1.576, 4.587, 6.458], [-1.58, 4.581, 8.331], [0.0, 3.685, 8.922], [0.0, 3.694, 5.791], [3.182, 1.816, 1.251], [3.182, 1.692, 3.383], [4.761, 0.891, 3.937], [4.79, 0.777, 0.466], [3.182, 1.82, 6.452], [3.182, 1.837, 8.354], [4.781, 0.904, 8.876], [4.77, 0.895, 5.847], [1.572, 4.61, 1.198], [1.461, 4.681, 3.131], [3.182, 3.719, 3.877], [3.182, 3.816, 0.589], [1.576, 4.587, 6.458], [1.58, 4.581, 8.331], [3.182, 3.694, 8.915], [3.182, 3.674, 6.004], [-0.0, 1.834, 11.567], [-0.0, 1.836, 13.722], [1.603, 0.891, 14.198], [1.574, 0.777, 10.727], [-1.572, 4.61, 11.459], [-1.461, 4.681, 13.392], [-0.0, 3.717, 14.127], [0.0, 3.8, 10.818], [3.182, 1.816, 11.512], [3.182, 1.692, 13.644], [4.761, 0.891, 14.198], [4.79, 0.777, 10.727], [1.572, 4.61, 11.459], [1.461, 4.681, 13.392], [3.182, 3.719, 14.138], [3.182, 3.816, 10.85], [0.008, 1.834, 16.639], [0.039, 1.856, 18.546], [1.594, 0.922, 19.149], [1.594, 0.955, 16.026], [0.009, 1.836, 21.655], [0.036, 1.815, 23.605], [1.596, 0.917, 24.182], [1.628, 0.901, 21.041], [-1.592, 4.598, 16.655], [-1.593, 4.593, 18.62], [-0.002, 3.669, 19.157], [-0.003, 3.639, 16.059], [-1.591, 4.597, 21.636], [-1.592, 4.638, 23.543], [-0.004, 3.68, 24.171], [-0.002, 3.709, 21.054], [3.175, 1.836, 16.642], [3.143, 1.86, 18.542], [4.77, 0.926, 19.147], [4.771, 0.957, 16.086], [3.175, 1.838, 21.652], [3.143, 1.815, 23.549], [4.765, 0.919, 24.18], [4.739, 0.904, 21.1], [1.593, 4.589, 16.655], [1.594, 4.55, 18.609], [3.184, 3.667, 19.166], [3.185, 3.636, 16.05], [1.592, 4.587, 21.635], [1.59, 4.594, 23.531], [3.184, 3.674, 24.161], [3.185, 3.669, 21.073], [0.008, 1.834, 26.705], [0.039, 1.856, 28.612], [1.594, 0.922, 29.215], [1.594, 0.955, 26.092], [-1.592, 4.598, 26.722], [-1.593, 4.593, 28.686], [-0.002, 3.669, 29.223], [-0.003, 3.639, 26.125], [3.175, 1.836, 26.708], [3.143, 1.86, 28.608], [4.77, 0.926, 29.214], [4.771, 0.957, 26.152], [1.593, 4.589, 26.721], [1.594, 4.55, 28.675], [3.184, 3.667, 29.233], [3.185, 3.636, 26.116]]}, "superlattice_after_relaxing": {"cell_A": [[6.364, 0.0, 0.0], [-3.182, 5.511, 0.0], [0.0, 0.0, 30.491]], "symbols": ["In", "N", "Al", "N", "Al", "N", "Al", "N", "Al", "N", "Al", "N", "Al", "N", "Al", "N", "In", "N", "Al", "N", "Al", "N", "Al", "N", "Al", "N", "In", "N", "Al", "N", "Al", "N", "In", "N", "Al", "N", "Al", "N", "Al", "N", "In", "N", "Al", "N", "Al", "N", "In", "N", "Al", "N", "Al", "N", "Ga", "N", "Al", "N", "Ga", "N", "Al", "N", "Al", "N", "Ga", "N", "Al", "N", "Ga", "N", "Al", "N", "Ga", "N", "Ga", "N", "Al", "N", "Al", "N", "Ga", "N", "Al", "N", "Al", "N", "Ga", "N", "Al", "N", "Al", "N", "Ga", "N", "Ga", "N", "Al", "N"], "positions_A": [[0.009, 1.845, 1.346], [0.001, 1.839, 3.499], [1.602, 0.894, 3.969], [1.577, 0.78, 0.505], [-0.001, 1.845, 6.401], [-0.001, 1.854, 8.309], [1.583, 0.905, 8.867], [1.592, 0.896, 5.871], [-1.57, 4.616, 1.237], [-1.458, 4.686, 3.165], [-0.001, 3.718, 3.899], [-0.001, 3.807, 0.594], [-1.578, 4.587, 6.471], [-1.58, 4.582, 8.336], [-0.0, 3.687, 8.917], [-0.002, 3.696, 5.814], [3.172, 1.823, 1.303], [3.18, 1.696, 3.428], [4.761, 0.893, 3.964], [4.787, 0.784, 0.563], [3.182, 1.822, 6.461], [3.182, 1.84, 8.356], [4.78, 0.904, 8.868], [4.77, 0.897, 5.868], [1.569, 4.608, 1.248], [1.458, 4.68, 3.172], [3.184, 3.725, 3.902], [3.182, 3.821, 0.645], [1.576, 4.588, 6.469], [1.579, 4.582, 8.334], [3.181, 3.697, 8.909], [3.182, 3.677, 6.023], [-0.0, 1.834, 11.537], [0.001, 1.834, 13.682], [1.604, 0.895, 14.153], [1.574, 0.776, 10.712], [-1.572, 4.612, 11.438], [-1.459, 4.682, 13.364], [0.0, 3.712, 14.082], [0.001, 3.803, 10.806], [3.182, 1.817, 11.482], [3.184, 1.693, 13.607], [4.763, 0.896, 14.157], [4.79, 0.775, 10.712], [1.573, 4.612, 11.439], [1.462, 4.682, 13.368], [3.185, 3.719, 14.1], [3.182, 3.82, 10.837], [0.004, 1.836, 16.619], [0.037, 1.859, 18.534], [1.591, 0.919, 19.157], [1.594, 0.932, 16.054], [0.009, 1.829, 21.662], [0.036, 1.811, 23.601], [1.598, 0.916, 24.17], [1.624, 0.899, 21.041], [-1.57, 4.59, 16.708], [-1.582, 4.587, 18.653], [-0.002, 3.66, 19.185], [-0.001, 3.65, 15.994], [-1.594, 4.594, 21.631], [-1.594, 4.639, 23.529], [-0.005, 3.68, 24.147], [-0.002, 3.701, 21.067], [3.18, 1.808, 16.673], [3.146, 1.839, 18.563], [4.776, 0.924, 19.164], [4.773, 0.934, 16.063], [3.173, 1.833, 21.646], [3.142, 1.811, 23.534], [4.763, 0.919, 24.171], [4.741, 0.901, 21.105], [1.572, 4.587, 16.701], [1.581, 4.547, 18.638], [3.183, 3.656, 19.164], [3.186, 3.633, 16.215], [1.593, 4.583, 21.634], [1.591, 4.595, 23.52], [3.184, 3.669, 24.138], [3.183, 3.663, 21.068], [0.009, 1.842, 26.676], [0.04, 1.875, 28.575], [1.586, 0.913, 29.148], [1.596, 0.958, 26.074], [-1.593, 4.592, 26.68], [-1.594, 4.588, 28.628], [-0.001, 3.691, 29.188], [-0.003, 3.639, 26.089], [3.174, 1.844, 26.692], [3.144, 1.879, 28.596], [4.78, 0.917, 29.146], [4.769, 0.961, 26.136], [1.594, 4.584, 26.68], [1.594, 4.546, 28.618], [3.183, 3.699, 29.213], [3.185, 3.633, 26.081]]}, "run_times": ["r²SCAN+rVV10 relaxation of the 32-atom cell in our DFT code (32 atoms): 11 s on 16 vCPUs (AMD EPYC).", "HSE06 levels of the 32-atom cell in our DFT code (32 atoms): 21 s on 16 vCPUs (AMD EPYC).", "r²SCAN+rVV10 relaxation of a random cell of 256 atoms in our DFT code, 12 runs (256 atoms): 112 to 418 s each on 32 vCPUs (AMD EPYC, Intel Xeon).", "HSE06 levels of a random cell of 256 atoms in our DFT code, 12 runs (256 atoms): 11 to 21 s each on one H200."]}